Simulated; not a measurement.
{"formula": "SrCa5Pd6", "space_group": "Immm", "property": "relaxed structure and formation energy", "method": {"name": "r²SCAN", "program": "dft", "known_error": "On alloys and other crystals with few anions or none in our tests, it missed measured formation enthalpies by 0.05 eV per atom and volumes by 1.5% on average. Its competing phases and elements may have used any of our builds. Put on one zero, their energies agreed within 0.13 meV per atom in nine of ten, but about one magnetic run in fifty ended in another state."}, "notes": ["A learned potential took the relaxation's first steps, and DFT finished it. No distortion of lower symmetry was looked for, except any that an order of spins or orbitals brings, so the crystal may be unstable against one.", "The hull is built from a list of measured and predicted phases of these elements, in the same method. Most of those were relaxed by a learned potential and then loosely by DFT, which in a few left the potential's cell as it was.", "In our tests the cohesive energies of 22 transition metals missed by 0.4 eV per atom on average, and a compound carries its elements' errors in proportion.", "The states at the Fermi level are averaged over about 0.1 eV.", "A label such as Ca1 counts that element's sites, in the structure's order.", "The formation energy is relative to fcc Sr (ferromagnetic in r²SCAN, unlike the real metal; the moments lower that metal by about 8 meV per Sr atom), fcc Ca and fcc Pd (ferromagnetic in r²SCAN, unlike the real metal; the moments lower that metal by about 10 meV per Pd atom).", "Our list of phases has no other structure of this formula, so none was compared."], "values": {"formation_energy_eV_per_atom": -0.631, "energy_above_hull_meV_per_atom": 30, "cohesive_energy_eV_per_atom": 3.7, "band_gap_eV": 0.0, "states_at_fermi_level_per_eV_per_atom": 0.35, "unenhanced_sommerfeld_coefficient_mJ_per_K2_per_mol_of_atoms": 0.83, "density_g_per_cm3": 5.78, "volume_Å3_per_atom": 22.17, "magnetic_order": "none", "dimensions_of_bonding": 3, "is_polar": false, "nearest_neighbours_Å": {"Ca–Pd": 2.98, "Sr–Pd": 3.15}, "neighbours": {"Sr": "8 Pd (4 at 3.15 and 4 at 3.16 Å) and 6 Ca (2 at 3.51 and 4 at 3.54 Å)", "Ca1": "8 Pd (4 at 2.99 and 4 at 3.08 Å) and 2 Sr at 3.51 Å", "Ca2": "8 Pd (2 at 3.01, 2 at 3.02 and 4 at 3.03 Å) and 6 Ca (2 at 3.51, 2 at 3.54 and 2 at 3.58 Å)", "Ca3": "8 Pd (2 at 2.98, 4 at 3.11 and 2 at 3.13 Å), 4 Ca (2 at 3.51 and 2 at 3.54 Å) and 2 Sr at 3.54 Å", "Pd1": "6 Ca (2 at 2.99, 2 at 3.01 and 2 at 3.13 Å), 2 Sr at 3.15 Å and 5 Pd (1 at 3.23 and 4 at 3.60 Å)", "Pd2": "7 Ca at 2.98 to 3.11 Å, 1 Sr at 3.16 Å and 6 Pd at 3.37 to 3.66 Å"}, "lowest_mixture_of_other_formulas": [{"formula": "CaPd", "space_group": "Cmcm", "share_of_atoms": 0.5, "formation_energy_eV_per_atom": -0.67, "structure_is_by_analogy": true}, {"formula": "Sr2Ca3Pd4", "space_group": "P2_1/c", "share_of_atoms": 0.375, "formation_energy_eV_per_atom": -0.632, "structure_is_from": "Alexandria"}, {"formula": "CaPd2", "space_group": "Fd-3m", "share_of_atoms": 0.125, "formation_energy_eV_per_atom": -0.716, "structure_is_from": "the Materials Project"}], "energy_above_that_mixture_meV_per_atom": 30}, "structure": {"cell": {"a": 5.026, "b": 7.028, "c": 15.063}, "sites": [["Sr", "2a", 0, 0, 0], ["Ca", "2d", 0.5, 0, 0.5], ["Ca", "4i", 0, 0, 0.3311], ["Ca", "4j", 0.5, 0, 0.1652], ["Pd", "4h", 0, 0.2299, 0.5], ["Pd", "8l", 0, 0.2601, 0.1714]], "relaxed_in": "r²SCAN", "before_relaxation": {"source": "a calculated one from the Alexandria database", "space_group": "Immm", "cell": {"a": 5.038, "b": 7.172, "c": 15.074}, "sites": [["Sr", "2a", 0, 0, 0], ["Ca", "2d", 0.5, 0, 0.5], ["Ca", "4i", 0, 0, 0.3316], ["Ca", "4j", 0.5, 0, 0.1657], ["Pd", "4h", 0, 0.2323, 0.5], ["Pd", "8l", 0, 0.2587, 0.1712]]}}, "notes_on_the_results": {"notes": ["The relaxed crystal is itself among the listed phases, one from Alexandria.", "No lower state came from starting with parallel spins."]}, "run_times": {"relaxation_and_ground_state": ["The learned potential PET-MAD, first guess at the structure, which DFT may not use (12 atoms): 16 s on 4 vCPUs (AMD EPYC).", "r²SCAN single point, 5 runs (12 atoms): from 15 s (135 k-points, light settings) to 33 s (320 k-points) on 4 vCPUs (AMD EPYC), summing to 2.0 min.", "r²SCAN relaxation, 2 runs (12 atoms): 13 s (144 k-points, 5 steps) and 19 s (320 k-points, 4 steps) on 16 vCPUs (AMD EPYC).", "r²SCAN single point with band energies (12 atoms, 200 k-points, bands at 162 k-points): 20 s on 16 vCPUs (AMD EPYC).", "Together these used 23 vCPU-minutes."]}}